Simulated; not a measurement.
{"material": "amorphous SiO₂/largely crystalline HfO₂ with an oxide layer of 75% Sr and 25% Ge", "family": "dipole layers between amorphous silica and largely crystalline hafnia", "design": {"dopant": "Ge", "codopant": "Sr", "share": 75}, "added_cations_1e14_per_cm2": {"Ge": 1.81, "Sr": 5.44}, "method": "Learned potentials made this structure. NEP89 quenched the two films, and PET-MAD relaxed them, and then, with every mass set to 25 u, melted the middle of the stack at 5000 K, held it at 3200 K for 4.5 ps, cooled it to 1400 K in 9 ps and then to 100 K, and relaxed it. r²SCAN at 500 eV (PAW, Γ point, dipole correction) then relaxed it for up to 12 steps, towards 0.12 eV/Å. Atoms tagged 0 stayed where the potentials put them, and those tagged 2 moved as one body. The undoped stacks' and crystalline oxides' values were calculated beforehand in the DFT code, with the same PAW files. A threshold shift is the vacuum step of a blank, which is the same stack with a layer of HfO₂, less this stack's.", "check_against_measurements": "This method missed its check: for six elements, differences between mean shifts were 0.32 V off, where 0.25 was allowed and predicting no change gives 0.44. That supports a large change's direction, and not its size. The other quantities are unchecked. No measured shift was compared for Ge. Measured with Sr alone, in other stacks: the most negative of five caps of unknown dose (Kirsch et al., Applied Physics Letters, 2008), whose shifts were 0.25 to 0.6 V in size (Sivasubramani et al., VLSI Symposium 2007).", "limits": "There is no silicon channel, gate metal or fixed charge, and the layer was put at the interface by hand. The potentials have no explicit long-range electrostatics. PET-MAD's energies favour large dipoles more than r²SCAN's do, so it probably exaggerates differences between layers. The slab's free faces can set its gap. The melt's height is fixed by an assumed volume for each oxide, which the added thickness mostly repeats.", "note": "This is one small glass. Its step scatters from glass to glass by 0.6 to 1.2 V, depending on the layer, so only the mean of many is a prediction. A state's shares are as the DFT code divides it among the atoms, and another division would give other shares.", "zero_of_the_shifts": "The blank only adds HfO₂ to HfO₂, which should shift nothing, yet its vacuum step lies 0.26 ± 0.05 V from that of the stack with no layer, for an unknown cause. So the zero of these shifts is unsure by about that much, and those from the blank were mostly more negative than the measured ones.", "threshold_shift_of_all_cells_V": {"mean": -0.923, "standard_error": 0.083, "cells": 128, "mean_from_the_stack_with_no_layer": -0.659}, "r2SCAN": {"vacuum_step_hafnia_less_silica_eV": -0.918, "slab_gap_eV": 4.47, "highest_filled_state_shares": {"O": 0.95, "Si": 0.04, "Hf": 0.0, "Sr": 0.01, "Ge": 0.0}, "lowest_empty_state_shares": {"O": 0.39, "Si": 0.0, "Hf": 0.61, "Sr": 0.0, "Ge": 0.0}, "threshold_shift_V": -0.348, "largest_force_left_eV_per_angstrom": 0.093, "dopants": {"Ge": {"effective_coordination_number": 3.96, "oxygen_bond_angstrom": 1.751, "share_of_its_oxygens_on_Si": 0.5, "share_of_its_oxygens_on_Hf": 0.5}, "Sr": {"effective_coordination_number": 4.96, "oxygen_bond_angstrom": 2.523, "share_of_its_oxygens_on_Si": 0.46, "share_of_its_oxygens_on_Hf": 0.54}}, "Si_O_Si_bridges": 43, "oxygens_on_one_Si": 11, "O_O_bonds": 0}, "structure_from_the_learned_potentials": {"cell_angstrom": [10.5, 10.5, 29.0], "elements": "O O Si O O O O O O Si Si O Si Si Si O O O Si O O O Si O O O Si Si O O Si O O O Si O Si O O Si O O O O O Si O Si O Si Si O O Si Si Si O O O O O Si O O O O Si Si O O O O Hf O O Hf Hf O O Hf O O O Hf O O O O O O O O O Hf O O O Hf Hf O O Hf O Hf O O Hf O Hf O Hf O O O Hf O Hf Hf O O O O O Hf Hf O Hf Hf Hf Hf O O O O O O Hf O O O O Hf O O Sr O O O O O O O Ge Sr Sr O O Ge Sr Sr Sr O", "tags": "011110111000001011111011111000010110111000100010011000110110111011010101211221211111222112112222112221111222212121111222221121121111112211222222111111111111111111", "positions_angstrom": [[4.499, 5.243, 7.997], [1.774, 2.52, 9.82], [4.801, 4.893, 14.995], [6.263, 8.536, 13.702], [2.584, 8.786, 11.638], [5.368, 9.921, 7.827], [4.831, 8.932, 15.808], [0.86, 8.539, 9.712], [7.95, 6.311, 11.202], [0.792, 3.009, 8.647], [7.914, 2.068, 6.373], [8.447, 5.785, 8.506], [2.76, 0.124, 5.633], [0.438, 2.083, 5.862], [7.396, 5.719, 9.811], [2.792, 8.955, 5.219], [7.619, 4.465, 13.345], [8.936, 10.072, 9.956], [8.547, 5.404, 12.445], [5.912, 6.343, 9.673], [9.944, 8.546, 11.87], [0.823, 3.657, 5.478], [3.576, 9.961, 11.167], [6.421, 0.881, 9.845], [0.624, 0.38, 10.98], [8.337, 1.959, 11.205], [1.619, 1.646, 11.239], [3.788, 9.513, 8.02], [1.086, 4.467, 7.928], [6.609, 2.054, 5.368], [2.963, 7.455, 6.05], [7.391, 4.061, 10.1], [4.731, 3.863, 5.743], [5.503, 3.866, 16.072], [4.366, 5.718, 9.557], [4.02, 1.155, 5.214], [1.96, 7.677, 10.604], [1.132, 6.718, 11.637], [4.982, 9.798, 11.875], [8.201, 5.135, 7.049], [9.337, 1.757, 5.62], [6.716, 5.608, 6.48], [1.315, 2.584, 12.455], [8.079, 3.522, 7.077], [2.84, 0.066, 7.252], [6.01, 0.874, 8.242], [4.147, 4.544, 10.606], [5.057, 2.26, 5.9], [9.622, 5.495, 6.279], [8.843, 3.361, 10.542], [7.817, 0.479, 10.696], [3.342, 8.028, 7.527], [1.396, 0.926, 5.172], [5.08, 5.308, 6.468], [0.208, 7.419, 12.923], [5.125, 7.859, 14.671], [7.493, 1.018, 7.564], [3.131, 0.99, 11.476], [3.256, 5.31, 15.426], [1.676, 6.366, 6.067], [3.136, 6.813, 9.871], [6.132, 10.0, 12.994], [9.801, 3.086, 9.306], [4.261, 6.503, 5.669], [3.604, 9.74, 9.582], [9.346, 6.51, 13.339], [0.707, 5.04, 6.416], [10.342, 9.487, 10.638], [0.707, 1.94, 7.444], [4.637, 4.151, 13.585], [5.08, 1.998, 7.513], [7.459, 10.275, 12.094], [9.052, 4.71, 22.289], [5.553, 0.113, 20.07], [0.404, 2.86, 18.397], [3.8, 2.123, 23.394], [7.3, 2.124, 23.396], [4.199, 2.523, 18.525], [5.55, 6.072, 23.769], [1.985, 9.09, 17.832], [3.518, 10.476, 17.903], [5.612, 4.844, 20.071], [9.145, 10.222, 20.173], [0.36, 1.722, 16.572], [0.296, 8.846, 22.013], [9.053, 3.268, 23.818], [3.8, 8.846, 22.01], [1.973, 5.198, 19.957], [7.031, 2.554, 18.486], [3.804, 6.124, 21.81], [7.371, 5.066, 17.979], [9.63, 8.658, 16.36], [7.295, 8.845, 22.011], [9.045, 9.958, 22.296], [7.298, 6.126, 21.81], [9.046, 0.824, 23.768], [2.01, 7.755, 16.373], [0.117, 6.297, 19.629], [5.548, 9.962, 22.299], [7.305, 3.596, 22.002], [2.049, 3.265, 23.812], [0.35, 1.245, 19.803], [3.847, 5.069, 18.118], [5.635, 3.949, 18.119], [8.976, 7.522, 20.012], [0.301, 6.126, 21.809], [5.553, 4.712, 22.287], [5.549, 0.827, 23.775], [0.297, 7.369, 23.399], [0.193, 0.238, 18.034], [3.799, 7.37, 23.399], [2.137, 2.636, 16.564], [9.044, 8.514, 23.823], [7.643, 7.63, 17.918], [8.955, 3.708, 18.409], [1.988, 10.238, 20.112], [7.347, 6.394, 19.617], [0.299, 2.123, 23.392], [2.048, 6.07, 23.765], [3.803, 3.594, 22.0], [2.049, 0.823, 23.766], [0.296, 0.875, 21.809], [7.636, 10.336, 18.089], [7.46, 0.968, 19.673], [7.295, 7.37, 23.4], [9.78, 0.718, 15.05], [2.408, 3.585, 18.376], [2.048, 9.957, 22.294], [9.096, 8.948, 18.419], [3.94, 6.326, 19.712], [5.648, 7.393, 19.83], [9.007, 4.943, 20.171], [10.127, 5.416, 17.924], [2.172, 2.302, 19.959], [3.806, 0.875, 21.811], [2.048, 8.513, 23.821], [3.672, 0.888, 19.682], [0.518, 8.085, 18.777], [7.296, 0.876, 21.812], [0.301, 3.595, 21.998], [5.546, 8.517, 23.828], [2.052, 4.709, 22.287], [9.049, 6.072, 23.767], [5.551, 3.27, 23.814], [2.381, 4.66, 12.518], [9.223, 2.972, 16.48], [0.634, 8.664, 13.947], [3.696, 7.524, 13.928], [5.695, 6.342, 15.103], [3.257, 7.901, 18.816], [5.87, 0.798, 13.918], [9.544, 4.35, 11.613], [0.063, 9.635, 15.244], [8.543, 6.375, 15.992], [3.827, 0.84, 15.586], [1.542, 10.384, 15.953], [9.068, 2.252, 19.911], [2.452, 6.837, 15.008], [5.566, 3.05, 11.732], [5.57, 8.971, 18.03], [7.828, 2.301, 14.623], [1.143, 6.284, 14.007]]}, "structure_after_r2SCAN": {"cell_angstrom": [10.5, 10.5, 29.0], "elements": "O O Si O O O O O O Si Si O Si Si Si O O O Si O O O Si O O O Si Si O O Si O O O Si O Si O O Si O O O O O Si O Si O Si Si O O Si Si Si O O O O O Si O O O O Si Si O O O O Hf O O Hf Hf O O Hf O O O Hf O O O O O O O O O Hf O O O Hf Hf O O Hf O Hf O O Hf O Hf O Hf O O O Hf O Hf Hf O O O O O Hf Hf O Hf Hf Hf Hf O O O O O O Hf O O O O Hf O O Sr O O O O O O O Ge Sr Sr O O Ge Sr Sr Sr O", "tags": "011110111000001011111011111000010110111000100010011000110110111011010101211221211111222112112222112221111222212121111222221121121111112211222222111111111111111111", "positions_angstrom": [[4.499, 5.243, 7.997], [1.781, 2.527, 9.815], [4.889, 4.954, 14.979], [6.344, 8.574, 13.679], [2.636, 8.756, 11.636], [5.368, 9.921, 7.827], [4.929, 8.993, 15.79], [0.913, 8.533, 9.698], [7.995, 6.303, 11.202], [0.792, 3.009, 8.647], [7.914, 2.068, 6.373], [8.447, 5.785, 8.506], [2.76, 0.124, 5.633], [0.438, 2.083, 5.862], [7.421, 5.711, 9.821], [2.792, 8.955, 5.219], [7.695, 4.426, 13.298], [8.997, 10.076, 9.916], [8.623, 5.392, 12.427], [5.937, 6.323, 9.686], [9.996, 8.533, 11.847], [0.823, 3.657, 5.478], [3.607, 9.946, 11.162], [6.455, 0.881, 9.832], [0.663, 0.375, 10.971], [8.381, 1.951, 11.188], [1.657, 1.64, 11.229], [3.788, 9.513, 8.02], [1.086, 4.467, 7.928], [6.609, 2.054, 5.368], [2.963, 7.455, 6.05], [7.426, 4.056, 10.103], [4.731, 3.863, 5.743], [5.593, 3.916, 16.034], [4.4, 5.688, 9.567], [4.02, 1.155, 5.214], [2.002, 7.661, 10.593], [1.166, 6.697, 11.607], [5.026, 9.783, 11.842], [8.201, 5.135, 7.049], [9.337, 1.757, 5.62], [6.716, 5.608, 6.48], [1.369, 2.569, 12.455], [8.079, 3.522, 7.077], [2.84, 0.066, 7.252], [6.01, 0.874, 8.242], [4.199, 4.498, 10.597], [5.057, 2.26, 5.9], [9.622, 5.495, 6.279], [8.875, 3.356, 10.533], [7.869, 0.476, 10.654], [3.342, 8.028, 7.527], [1.396, 0.926, 5.172], [5.08, 5.308, 6.468], [0.28, 7.412, 12.906], [5.212, 7.912, 14.659], [7.493, 1.018, 7.564], [3.163, 0.975, 11.453], [3.354, 5.368, 15.434], [1.676, 6.366, 6.067], [3.179, 6.786, 9.874], [6.189, 10.015, 12.939], [9.796, 3.068, 9.274], [4.261, 6.503, 5.669], [3.604, 9.735, 9.576], [9.431, 6.484, 13.323], [0.707, 5.04, 6.416], [10.392, 9.482, 10.622], [0.707, 1.94, 7.444], [4.706, 4.248, 13.556], [5.08, 1.998, 7.513], [7.516, 10.25, 12.036], [9.147, 4.731, 22.247], [5.648, 0.128, 20.031], [0.499, 2.872, 18.349], [3.896, 2.145, 23.353], [7.396, 2.146, 23.355], [4.295, 2.547, 18.494], [5.645, 6.094, 23.728], [2.082, 9.113, 17.819], [3.614, 10.499, 17.87], [5.709, 4.854, 20.027], [9.238, 10.24, 20.133], [0.458, 1.732, 16.54], [0.392, 8.868, 21.971], [9.148, 3.289, 23.777], [3.895, 8.867, 21.968], [2.067, 5.206, 19.923], [7.11, 2.566, 18.458], [3.899, 6.146, 21.769], [7.468, 5.074, 17.932], [9.718, 8.678, 16.328], [7.39, 8.866, 21.97], [9.14, 9.98, 22.254], [7.393, 6.147, 21.769], [9.141, 0.846, 23.727], [2.074, 7.771, 16.356], [0.216, 6.312, 19.587], [5.643, 9.984, 22.257], [7.4, 3.617, 21.961], [2.144, 3.287, 23.771], [0.444, 1.261, 19.764], [3.943, 5.088, 18.084], [5.727, 3.967, 18.083], [9.071, 7.535, 19.979], [0.396, 6.148, 21.768], [5.648, 4.734, 22.246], [5.644, 0.849, 23.734], [0.392, 7.39, 23.357], [0.29, 0.245, 18.001], [3.894, 7.392, 23.357], [2.242, 2.637, 16.532], [9.14, 8.535, 23.782], [7.735, 7.641, 17.884], [9.042, 3.709, 18.369], [2.085, 10.258, 20.066], [7.445, 6.404, 19.578], [0.394, 2.144, 23.351], [2.143, 6.092, 23.724], [3.898, 3.616, 21.959], [2.144, 0.845, 23.724], [0.392, 0.897, 21.768], [7.736, 10.358, 18.046], [7.552, 0.982, 19.633], [7.39, 7.391, 23.358], [9.869, 0.72, 15.012], [2.499, 3.606, 18.338], [2.143, 9.979, 22.252], [9.189, 8.959, 18.388], [4.035, 6.337, 19.674], [5.741, 7.392, 19.788], [9.108, 4.954, 20.123], [10.23, 5.427, 17.884], [2.26, 2.318, 19.914], [3.901, 0.897, 21.77], [2.143, 8.534, 23.78], [3.769, 0.913, 19.641], [0.612, 8.098, 18.748], [7.391, 0.897, 21.771], [0.396, 3.617, 21.957], [5.641, 8.538, 23.786], [2.147, 4.731, 22.246], [9.144, 6.094, 23.726], [5.646, 3.291, 23.772], [2.448, 4.663, 12.48], [9.309, 2.973, 16.439], [0.709, 8.673, 13.909], [3.78, 7.59, 13.922], [5.783, 6.397, 15.085], [3.35, 7.916, 18.793], [5.938, 0.845, 13.824], [9.612, 4.35, 11.571], [0.158, 9.645, 15.211], [8.646, 6.383, 15.983], [3.932, 0.86, 15.579], [1.633, 10.401, 15.914], [9.163, 2.262, 19.86], [2.541, 6.878, 14.985], [5.665, 3.068, 11.795], [5.667, 8.987, 18.015], [7.973, 2.259, 14.565], [1.246, 6.305, 13.979]]}, "run_times": ["melt and quench of 2 cells with the learned potential PET-MAD, 64 runs (162 atoms): 2,434 to 6,188 s each on 4 vCPUs (AMD EPYC, Intel Xeon).", "r²SCAN relaxation, 128 runs (162 atoms): 106 to 1,242 s each on 16 vCPUs (AMD EPYC, Intel Xeon).", "HSE06 single point, 4 runs (162 atoms): 413 to 866 s each on 16 vCPUs (AMD EPYC, Intel Xeon)."]}